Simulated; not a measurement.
{"formula": "Rb2Ag2HfTe4", "space_group": "C222", "property": "electric field gradients and quadrupole couplings", "method": {"name": "r²SCAN+rVV10", "program": "dft", "known_error": "In our tests on 74 crystals, 83 quadrupole couplings of various elements lay typically 10% from the measured ones, and within 25% four times in five, though small ones can be far off."}, "notes": ["The gradients are for atoms at rest. Vzz is the tensor's principal value of largest size. A coupling is the size of eQVzz/h, for the isotope's tabulated quadrupole moment Q (Stone, IAEA, INDC(NDS)-0833, 2021). A site's number counts its element's sites in the structure's order.", "Spin–orbit coupling is left out, which can move the gradients at and beside Hf and Te. In our tests it moved some heavy elements' by next to nothing, and Bi's in Bi₂Se₃ by over half.", "The remaining notes are on the crystal's structure and ground state.", "r²SCAN+rVV10 puts Cu's and Ag's filled d levels too high, so such a compound's gap is typically 0.6 to 1.1 eV too narrow, and can close."], "structure": {"cell": {"a": 6.461, "b": 14.797, "c": 6.446}, "sites": [["Rb", "4k", 0.25, 0.25, 0.2566], ["Ag", "2a", 0, 0, 0], ["Ag", "2c", 0.5, 0, 0.5], ["Hf", "2b", 0, 0.5, 0], ["Te", "8l", 0.2414, 0.3896, 0.7592]], "relaxed_in": "r²SCAN+rVV10", "starting_structure": "a calculated one, made by putting other elements into a structure from the Materials Project or the Crystallography Open Database and relaxing it with the learned potential PET-OMat"}, "values": {"sites": {"Rb": {"Vzz_1e21_V_per_m2": -1.38, "asymmetry": 0.61, "Vzz_axis": "at 23° to its shortest bond (to Te)", "isotope": "87Rb", "quadrupole_coupling_size_MHz": 4.45, "highest_NQR_line_MHz": 2.36}, "Ag1": {"Vzz_1e21_V_per_m2": -2.88, "asymmetry": 0.52}, "Ag2": {"Vzz_1e21_V_per_m2": -2.95, "asymmetry": 0.55}, "Hf": {"Vzz_1e21_V_per_m2": -1.5, "asymmetry": 0.19, "isotope": "177Hf", "quadrupole_coupling_size_MHz": 122, "highest_NQR_line_MHz": 26.1}, "Te": {"Vzz_1e21_V_per_m2": 15.2, "asymmetry": 0.78}}}, "ground_state": {"method": "r²SCAN+rVV10", "program": "dft", "energy_above_hull_meV_per_atom": 0, "magnetic_order": "none"}, "run_times": {"this_property": ["r²SCAN+rVV10 single point with electric field gradients (9 atoms, 128 k-points): 26 s on 4 vCPUs (AMD EPYC)."]}}